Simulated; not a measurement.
{"formula": "Sr2MgBiSb", "space_group": "Cmc2_1", "property": "point defect", "of": {"defect": "Sr on Mg's site"}, "method": {"name": "HSE06 supercell at one k-point, with the atoms held where r²SCAN+rVV10 left them after a search in PBEsol, and corrected for its size", "program": "VASP 6.6.1, with our DFT code for the band gap and the permittivities, and pydefect 0.10.1 for the correction"}, "notes": ["Charges from +2 to −2 were calculated, in a supercell of 50 atoms whose images lie 12.2 Å apart. There, at one mean-value k-point, away from Γ, VASP relaxed 15 defect structures with PBEsol, and then, with r²SCAN+rVV10, the best at each charge that the defect held. A relaxation stops, often at its first step in the second functional, once it is predicted to gain under 4 meV more in the first or 8 meV in the second, and that gain is counted. One that runs out of steps may have up to 50 meV left. The size correction (after Kumagai and Oba) uses a static permittivity of 14.9 to 15.8 by axis.", "An electron that might trap itself beside it wasn't sought. Only the nearest neighbours are listed, so longer bonds may be left out.", "The remaining notes are on the crystal's structure and ground state.", "Without spin–orbit coupling, the gap in r²SCAN+rVV10 of a compound of Pb, Bi or Po can be far wider than the real one, as it is in PbTe and Bi₂Te₃.", "With spin–orbit coupling a gap in r²SCAN+rVV10 is usually too narrow, so it needn't be nearer the real one than the gap without."], "values": {"host_band_gap_eV": 1.18, "stable_charges": [0], "transition_levels": []}, "structure": {"cell": {"a": 4.822, "b": 18.128, "c": 7.845}, "sites": [["Sr", "4a", 0, 0.0262, 0], ["Sr", "4a", 0, 0.1993, 0.3149], ["Mg", "4a", 0, 0.4051, 0.1557], ["Bi", "4a", 0, 0.173, 0.7501], ["Sb", "4a", 0, 0.4371, 0.7875]], "relaxed_in": "r²SCAN+rVV10", "starting_structure": "a calculated one from the Open Quantum Materials Database"}, "ground_state": {"method": "r²SCAN+rVV10", "program": "our DFT code", "energy_above_hull_meV_per_atom": 0, "magnetic_order": "none"}, "notes_on_the_results": {"notes": ["VASP then ran HSE06 on one of the defect's structures and on the perfect cell, with the atoms held. Those are the states that were stable in r²SCAN or might become so, and the hybrid hasn't tested any other charge. The valence-band top is the perfect cell's highest level, moved by r²SCAN's step from its k-point to the true top, and the gap of 1.2 eV is HSE06's by our DFT code. These values leave out spin–orbit coupling, which narrows the ground state's gap by 0.34 eV.", "The defect is neutral at every Fermi level, with no level found in the gap. No positive state was found to be stable in the gap. No negative state was found to be stable in the gap.", "Counting from the valence-band top, the study from r²SCAN+rVV10's energies, in the same gap, has no level in the gap.", "At a charge of 0, it has 2 Bi at 3.12 Å, 2 Sb at 3.17 to 3.24 Å and 2 Sr at 3.68 Å, where Mg had 2 Bi at 2.89 Å, 2 Sb at 2.95 to 3.04 Å and 2 Sr at 3.48 Å."], "on_the_method": {"known_error": "This sort of defect wasn't checked systematically, but donors' levels deeper than 0.1 eV were 0.3 eV from measured ones on average, and anion vacancies' 0.5 eV."}}, "run_times": {"this_property": ["Our DFT code, r²SCAN single point, 2 runs (10 atoms): 14 s (36 k-points) and 28 s (144 k-points) on 4 vCPUs (AMD EPYC).", "Our DFT code, r²SCAN single point with band energies, 2 runs (10 atoms, 36 k-points): 17 s (bands at 17 k-points) and 34 s (bands at 62 k-points) on 4 vCPUs (AMD EPYC).", "Our DFT code, HSE06 single point with band energies (10 atoms, 48 k-points, bands at 1 k-point): 2.0 min on 16 vCPUs (AMD EPYC).", "Our DFT code, r²SCAN single point with band energies (10 atoms, 48 k-points, bands at 4 k-points): 8 s on 4 vCPUs (AMD EPYC).", "Our DFT code, r²SCAN DFPT Γ-point phonons, permittivity and Born charges with their ground state (10 atoms, 80 k-points, 270-point k-mesh for the density and further k-points of its own for the field's response): 1.7 min on 16 vCPUs (AMD EPYC).", "pydefect, finite-size charge corrections, 12 runs: 2 s each on 4 vCPUs, summing to 24 s.", "Its runs, timed or not, include those on the perfect crystal, and the semilocal search for the defect's structures."]}}